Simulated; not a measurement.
{"formula": "KMoO3(IO3)", "space_group": "P2_1/c", "property": "electronic permittivity and Born charges", "method": {"name": "HSE06 perturbation theory, with the ions held, on the structure from r²SCAN", "program": "dft", "known_error": "In our tests of HSE06 on 19 crystals without moments, the electronic permittivity was typically 2% from the measured one, and at worst 35% too low."}, "notes": ["The indices and the reflectance, at normal incidence, hold well below the gap and above the vibrations, and the polarisability is by Clausius and Mossotti's relation. A single permittivity is a mean over directions, and the single index and the reflectance follow from the mean electronic permittivity. The principal indices are listed lowest first, and the birefringence is their spread.", "Tensors have x along a and y in the plane of a and b, and a Born tensor is that of the atom at its site's listed position, with a row for each direction of the field. An element's sites are numbered in the structure's order.", "The structure's stability wasn't tested in HSE06.", "The values leave out spin–orbit coupling.", "The remaining notes are on the crystal's structure and ground state.", "In a wide-gap oxide of Ti, V, Nb, Ta, Mo or W, the gap in r²SCAN is typically 0 to 15% below the measured edge of absorption, by our tests."], "caution": "Some of these results are doubtful; see the notes after them.", "structure": {"cell": {"a": 7.536, "b": 7.497, "c": 10.77, "beta": 112.26}, "sites": [["K", "4e", 0.0847, 0.2302, 0.4259], ["Mo", "4e", 0.4889, 0.4984, 0.2199], ["I", "4e", 0.3092, 0.6756, 0.4552], ["O", "4e", 0.0651, 0.7145, 0.3519], ["O", "4e", 0.2703, 0.5473, 0.589], ["O", "4e", 0.268, 0.5693, 0.1011], ["O", "4e", 0.3487, 0.0259, 0.8678], ["O", "4e", 0.3555, 0.0505, 0.3566], ["O", "4e", 0.4717, 0.2421, 0.6981]], "relaxed_in": "r²SCAN", "starting_structure": "a calculated one from the Materials Project"}, "values": {"electronic_permittivity": 3.43, "refractive_index": 1.85, "principal_refractive_indices": [1.704, 1.883, 1.96], "birefringence": 0.256, "reflectance_below_the_gap": 0.089, "electronic_polarisability_Å3_per_formula_unit": 15.0, "electronic_permittivity_tensor": [[2.98, 0, -0.21], [0, 3.84, 0], [-0.21, 0, 3.47]], "born_charges_e": [{"site": "K", "mean": 1.33, "tensor": [[1.58, -0.06, 0.12], [0, 1.16, 0.07], [0.09, 0.04, 1.24]]}, {"site": "Mo", "mean": 5.57, "tensor": [[3.79, -0.03, -0.64], [-1.35, 7.9, -0.19], [0.24, -0.54, 5.01]]}, {"site": "I", "mean": 3.68, "tensor": [[2.91, -0.76, -0.49], [-0.45, 3.98, -0.09], [-1.12, 0.54, 4.14]]}, {"site": "O1", "mean": -1.2, "tensor": [[-1.44, 0.03, -0.4], [0.42, -0.89, 0.24], [-0.39, 0.01, -1.28]]}, {"site": "O2", "mean": -1.73, "tensor": [[-1.05, -0.11, 0.01], [0.13, -1.48, 0.74], [0.1, 0.72, -2.65]]}, {"site": "O3", "mean": -1.85, "tensor": [[-1.4, 0.15, -0.44], [0.83, -1.95, 1.18], [-0.96, 0.89, -2.19]]}, {"site": "O4", "mean": -1.87, "tensor": [[-1.81, -0.81, 0.84], [-0.38, -1.83, 0.2], [0.9, 0.63, -1.96]]}, {"site": "O5", "mean": -1.36, "tensor": [[-1.9, 0.37, 0.67], [0.16, -1.1, -0.02], [0.86, -0.18, -1.09]]}, {"site": "O6", "mean": -2.57, "tensor": [[-0.68, -0.16, 0.33], [-0.14, -5.8, -0.18], [0.27, -0.1, -1.21]]}]}, "ground_state": {"method": "r²SCAN", "program": "dft", "energy_above_hull_meV_per_atom": 0, "magnetic_order": "none"}, "notes_on_the_results": {"notes": ["Those differ slightly, which adds to the error of any difference between the runs, and can by itself fail a check.", "The field's k-mesh was a little too coarse. So HSE06's response is corrected by two thirds of the change that r²SCAN shows from that mesh to a converged one, since HSE06's electronic permittivity changed by about that share in our tests. Uncorrected, the mean electronic permittivity is 3.41."]}, "run_times": {"this_property": ["HSE06 single point (36 atoms, 6 k-points): 40 s on 16 vCPUs (Intel Xeon).", "HSE06 DFPT permittivity and Born charges with their ground state (36 atoms, 6 k-points): 26 min on 16 vCPUs (Intel Xeon).", "r²SCAN DFPT permittivity and Born charges with their ground state (36 atoms, 6 k-points): 3.8 min on 16 vCPUs (Intel Xeon).", "r²SCAN DFPT permittivity and Born charges with their ground state (36 atoms, 3×3×3 k-mesh, further k-points of its own for the field's response): 66 s on 16 vCPUs (AMD EPYC).", "Together these used 8.5 vCPU-hours."]}}